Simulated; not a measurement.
{"property": "segregation of a dopant, solute or vacancy to a planar fault", "host": "Al", "host_structure": "fcc", "fault": "intrinsic stacking fault on (1 1 1)", "guest": "V on a site of Al", "series": ["Guests on sites of Al at the intrinsic stacking fault on (1 1 1) in fcc Al"], "definition": "A segregation energy is that of the cell with the guest at a site, less that with it at the reference, 12.7 Å from the fault's middle. A negative one means that the fault binds the guest.", "method": "r²SCAN, with plane waves and PAW, in a fixed periodic cell of 132 sites, in which the faults lie 25 Å apart and the guest 9.8 Å from its images. The learned potential PET-MAD, which knows no charge, relaxed 15 starts, with the guest or its neighbours pushed off each site. r²SCAN relaxed every atom, from each ideal site, keeping each start's symmetry. The plane waves faded out smoothly about a cutoff of 390 eV, with Gaussian smearing of 0.2 eV, and energies are taken to zero width. It was relaxed on 4×4×1 k-points, and its energy is on 10×10×3. The DFT code's search for lower electronic states ran on each final structure, on the coarser mesh, and included magnetic ones. PBEsol and RPBE repeated the main sites as single points on r²SCAN's structures, at 360 and 360 eV. The structures were scaled by 1.005 for PBEsol and 1.018 for RPBE, which brings the pure host to that functional's own volume. There is no spin–orbit coupling, and no vibration or temperature. Neighbours are listed out to 3.45 Å, or to 1.22 times the nearest one's distance if that is more.", "known_errors": "No segregation energy has been checked directly. The changes that they imply in an intrinsic fault's energy missed their check against four measured alloys of Cu and Ag, with 5 to 10% of solute: all fell, as measured, but the median error was 75% (8 mJ/m²), and the three of Cu fell too far. Wider or longer cells, or denser k-meshes, moved the energies of ten substitutional solutes in nonmagnetic elemental metals by 0.005 eV (5%) on average, and at most by 0.02. Larger cells weren't tried in compounds. A search with three times the starts and no symmetry changed one of 13 cases drawn at random, none of them an interstitial, by over 0.01 eV. That was Ni in TiN, by 0.06, which can leave its site in several directions. A metal's expansion is an estimate, corrected by the finer mesh's stress and a guessed stiffness, and can differ by 0.05 Å from its relaxed structure's.", "doubts": ["Some of these results are doubtful; see the notes after them."], "segregation_energy_on_the_site_nearest_the_fault's_middle_eV": {"r2SCAN": -0.003, "PBEsol": 0.018, "RPBE": 0.024}, "agreement": "A method is within 0.01 of zero, so the sign is unsure. They span 0.027, or 180% of their mean size.", "lowest_site_near_the_fault": {"height_ang": -5.79, "segregation_energy_eV": {"r2SCAN": -0.026, "PBEsol": -0.033, "RPBE": -0.032}}, "sites": [{"height_ang": -1.17, "segregation_energy_eV": {"r2SCAN": -0.003, "PBEsol": 0.018, "RPBE": 0.024}, "r2SCAN": {"without_the_guest": {"stacking": "hexagonal", "neighbours_ang": "6 Al at 2.825, 3 Al at 2.836, 3 Al at 2.852"}, "neighbours_ang": "3 Al at 2.773, 6 Al at 2.790, 3 Al at 2.808", "move_off_the_site_ang": 0.06, "moment_muB": 1.6, "segregation_on_the_coarser_mesh_eV": 0.018}}, {"height_ang": -3.49, "segregation_energy_eV": {"r2SCAN": 0.001, "PBEsol": 0.062, "RPBE": 0.059}, "r2SCAN": {"without_the_guest": {"stacking": "cubic", "neighbours_ang": "9 Al at 2.824, 3 Al at 2.836"}, "neighbours_ang": "3 Al at 2.771, 6 Al at 2.789, 3 Al at 2.800", "move_off_the_site_ang": 0.05, "moment_muB": 1.67, "segregation_on_the_coarser_mesh_eV": 0.028}}, {"height_ang": -5.79, "segregation_energy_eV": {"r2SCAN": -0.026, "PBEsol": -0.033, "RPBE": -0.032}, "r2SCAN": {"without_the_guest": {"stacking": "cubic", "neighbours_ang": "9 Al at 2.824, 3 Al at 2.826"}, "neighbours_ang": "3 Al at 2.763, 9 Al at 2.784", "move_off_the_site_ang": 0.02, "moment_muB": 1.62, "segregation_on_the_coarser_mesh_eV": -0.005}}, {"height_ang": -10.41, "segregation_energy_eV": {"r2SCAN": -0.054}, "r2SCAN": {"without_the_guest": {"stacking": "cubic", "neighbours_ang": "12 Al at 2.825"}, "neighbours_ang": "6 Al at 2.775, 6 Al at 2.783", "move_off_the_site_ang": 0.0, "moment_muB": 1.56, "segregation_on_the_coarser_mesh_eV": -0.05}}, {"height_ang": -12.72, "role": "the reference", "stands_at_eV": 0.0, "r2SCAN": {"without_the_guest": {"stacking": "cubic", "neighbours_ang": "12 Al at 2.826"}, "neighbours_ang": "6 Al at 2.778, 6 Al at 2.783", "move_off_the_site_ang": 0.0, "moment_muB": 1.63}}], "change_in_the_fault's_energy_for_each_percent_of_those_sites_mJ_per_m2": {"about": "It's an estimate for dilute guests spread at random, with no segregation. One part sums the energies on the 6 atomic planes of Al nearest the fault, and is uncertain by about 7.5, from the reference alone. The other is from the clean fault's energies in the DFT code under biaxial strains of ±2%, as each per cent changes the lattice by −0.064%, taken as alike along all axes.", "r2SCAN": -1.3, "its_parts": {"from_the_sites": -1.3, "from_the_lattice": 0.0}}, "relaxation_volume_at_the_reference_from_the_cell's_pressure_r2SCAN_ang3": -3.1, "clean_fault_r2SCAN": {"energy_mJ_per_m2": 159, "expansion_along_the_normal_ang": 0.05, "volume_for_each_site_ang3": 15.98}, "perfect_crystal_r2SCAN": {"space_group": "Fm-3m (225)", "unstrained_cell_to_which_the_indices_refer": {"a_ang": 3.995, "b_ang": 3.995, "c_ang": 3.995, "alpha": 90.0, "beta": 90.0, "gamma": 90.0}, "bulk_modulus_at_fixed_shape_and_sites_GPa": 92}, "structures_r2SCAN": {"about": "The atoms are those nearest the guest, in Å from it, with z along the fault's normal.", "cell_ang": [[8.475, -4.893, 0.0], [0.0, 9.786, 0.0], [0.0, 0.0, 25.431]], "at_a_height_of_-1.17_ang": ["V 0.000 0.000 0.000", "Al 1.406 0.812 2.247", "Al 0.000 -1.624 2.247", "Al -1.406 0.812 2.247", "Al 1.381 2.423 -0.051", "Al 2.789 -0.015 -0.051", "Al -1.408 -2.408 -0.051", "Al 1.408 -2.408 -0.051", "Al -2.789 -0.015 -0.051", "Al -1.381 2.423 -0.051", "Al 1.388 0.801 -2.305", "Al 0.000 -1.603 -2.305", "Al -1.388 0.801 -2.305", "Al -2.869 -1.656 2.284", "Al 2.869 -1.656 2.284", "Al 0.000 3.312 2.284", "Al -2.863 -1.653 -2.373", "Al 2.863 -1.653 -2.373", "Al 0.000 3.306 -2.373", "Al 0.000 0.000 4.593", "Al 2.806 3.255 2.258", "Al 4.222 0.802 2.258", "Al -1.416 -4.057 2.258", "Al 1.416 -4.057 2.258", "Al -4.222 0.802 2.258", "Al -2.806 3.255 2.258", "Al -4.235 -2.445 -0.061", "Al 0.000 4.890 -0.061", "Al 4.235 -2.445 -0.061", "Al 2.798 3.251 -2.361"], "at_the_reference": ["V 0.000 0.000 0.000", "Al 1.393 0.804 -2.265", "Al -1.393 -0.804 2.265", "Al 1.393 -0.804 2.265", "Al 0.000 -1.608 -2.265", "Al 0.000 1.608 2.265", "Al -1.393 0.804 -2.265", "Al 1.392 2.410 0.000", "Al 2.783 0.000 0.000", "Al -1.392 -2.410 0.000", "Al 1.392 -2.410 0.000", "Al -2.783 0.000 0.000", "Al -1.392 2.410 0.000", "Al 2.858 1.650 2.312", "Al -2.858 -1.650 -2.312", "Al 0.000 -3.301 2.312", "Al 2.858 -1.650 -2.312", "Al -2.858 1.650 2.312", "Al 0.000 3.301 -2.312", "Al -4.215 -0.800 2.303", "Al 2.800 3.251 -2.303", "Al -2.800 -3.251 2.303", "Al 4.215 0.800 -2.303", "Al -1.415 -4.050 -2.303", "Al 2.800 -3.251 2.303", "Al 1.415 -4.050 -2.303", "Al 4.215 -0.800 2.303", "Al -4.215 0.800 -2.303", "Al -1.415 4.050 2.303", "Al -2.800 3.251 -2.303"]}, "notes_on_the_results": {"doubts": ["The two farthest sites differ by 0.054 eV, or 208% of the largest energy near the fault, so the reference is that uncertain.", "In PBEsol the largest moments at the main sites are 0, 0, 0 and 0 μB, unlike r²SCAN's, so its energies are of another magnetic state.", "In RPBE the largest moments at the main sites are 0.71, 0.48, 0.98 and 0.69 μB, unlike r²SCAN's, so its energies are of another magnetic state."]}, "run_times": ["r²SCAN relaxation of the perfect crystal, in the DFT code (1 atoms): 9 s on 8 vCPUs (AMD EPYC).", "r²SCAN relaxation of a fault, with single points of it and of the perfect crystal, in the DFT code (11 atoms): 44 s on 16 vCPUs (AMD EPYC).", "a search of a guest's sites and forms on the learned potential PET-MAD (132 atoms): 50 s on 16 vCPUs (Intel Xeon).", "r²SCAN runs of the wide cell without a guest, in the DFT code, 2 runs (132 atoms): 37 to 49 s each on 16 vCPUs (AMD EPYC).", "r²SCAN relaxation and single point of a guest at one site, in the DFT code, 5 runs (132 atoms): 657 to 835 s each on 16 vCPUs (AMD EPYC 9755, Intel Xeon Platinum 8259CL).", "PBEsol search for the perfect crystal's volume, in the DFT code (1 atoms): 4 s on 8 vCPUs (AMD EPYC).", "PBEsol single points on r²SCAN's structures, in the DFT code, 4 runs (132 atoms): 273 to 868 s each on 16 vCPUs (Intel Xeon, Intel Xeon 6975P-C, Intel Xeon Platinum 8488C).", "RPBE search for the perfect crystal's volume, in the DFT code (1 atoms): 5 s on 8 vCPUs (AMD EPYC).", "RPBE single points on r²SCAN's structures, in the DFT code, 4 runs (132 atoms): 425 to 717 s each on 16 vCPUs (AMD EPYC, AMD EPYC 9755, Intel Xeon 6975P-C)."]}